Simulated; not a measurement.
{"formula": "PaTiO4Cl", "space_group": "C2/m", "property": "band gap", "method": {"name": "HSE06, without phonons or spin–orbit coupling, but for the values that name the coupling", "program": "dft", "known_error": "In our three tests on gaps that end in an empty f level, HSE06 without spin–orbit coupling lay 0 to 1.1 eV above the measured optical gap."}, "notes": ["The change that spin–orbit coupling makes to the gap is from HSE06 made self-consistent with it.", "Coordinates of k are in the reciprocal axes of the conventional cell.", "The remaining notes are on the crystal's structure and ground state.", "Few compounds of Pa have been made, so a missing competing phase is likelier than usual."], "values": {"band_gap_eV": 4.01, "gap_type": "indirect", "valence_top_at": "Γ", "conduction_bottom_at": "zone-boundary point k = (0, 0, 0.5)", "least_direct_gap_eV": 4.13, "least_direct_gap_at": "Γ", "band_gap_with_spin_orbit_eV": 3.94, "least_direct_gap_with_spin_orbit_eV": 4.08}, "structure": {"cell": {"a": 10.31, "b": 6.973, "c": 6.856, "beta": 107.85}, "sites": [["Pa", "4i", 0.2399, 0, 0.1308], ["Ti", "4i", 0.3634, 0, 0.726], ["O", "4i", 0.2897, 0, 0.4532], ["O", "4i", 0.4533, 0, 0.2014], ["O", "8j", 0.2037, 0.3073, 0.1487], ["Cl", "4i", 0.0106, 0, 0.7706]], "relaxed_in": "r²SCAN", "starting_structure": "a calculated one from the Alexandria database"}, "ground_state": {"method": "r²SCAN", "program": "dft", "energy_above_hull_meV_per_atom": 61, "band_gap_eV": 2.9, "band_gap_with_spin_orbit_eV": 2.79, "magnetic_order": "none"}, "run_times": {"this_property": ["HSE06 single point with band energies (14 atoms, 48 k-points, bands at 6 k-points): 3.1 min on 16 vCPUs (Intel Xeon).", "HSE06 single point (14 atoms, 18 k-points): 57 s on 16 vCPUs (Intel Xeon).", "HSE06+SOC single point (14 atoms, 18 k-points): 3.8 min on 16 vCPUs (Intel Xeon).", "Together these used 2.1 vCPU-hours."]}}